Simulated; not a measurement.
{"formula": "Ti8AlBi2", "space_group": "C2/m", "property": "magnetic ground state among collinear orders", "method": {"name": "r²SCAN", "program": "dft", "known_error": "On metals with no moment on V to Ni or in an f shell in our tests, it told rightly whether a magnet has a net moment or is an antiferromagnet in 4 of 7, gave moments to 7 of 18 that have no magnetic order, and made weak magnets' moments several times too large. Its competing phases and elements may have used any of our builds. Put on one zero, their energies agreed within 0.13 meV per atom in nine of ten, but about one magnetic run in fifty ended in another state."}, "notes": ["The moments are spins alone, and a site's is that within a sphere whose radius is about 0.4 of its atom's shortest bond.", "A label such as Ti1 counts that element's sites, in the structure's order.", "The values with spin–orbit coupling rest on a further run, with no atom moved and the spins started along c. All the others leave it out.", "r²SCAN can give a metal moments that are too large, or that the real one lacks, and can choose the wrong order."], "caution": "Some of these results are doubtful; see the notes after them.", "structure": {"cell": {"a": 15.979, "b": 3.872, "c": 7.096, "beta": 110.24}, "sites": [["Ti", "4i", 0.0754, 0, 0.4433], ["Ti", "4i", 0.1709, 0, 0.9256], ["Ti", "4i", 0.3657, 0, 0.8025], ["Ti", "4i", 0.4593, 0, 0.2416], ["Al", "2a", 0, 0, 0], ["Bi", "4i", 0.2915, 0, 0.3384]], "relaxed_in": "r²SCAN", "starting_structure": "a calculated one from the Alexandria database"}, "values": {"magnetic_order": "antiferromagnetic", "kind_of_order_is_decided_in_this_method": true, "net_moment_μB_per_formula_unit": 0.0, "site_moments_μB": {"Ti1": [0.07, -0.07], "Ti2": [0.45, -0.45], "Ti3": [0.82, -0.82], "Ti4": [0.62, -0.62]}, "with_spin_orbit": {"sizes_of_spin_moments_μB": {"Ti": {"from": 0.08, "to": 0.82}}}, "without_it_on_the_same_k_points": {"sizes_of_spin_moments_μB": {"Ti": {"from": 0.07, "to": 0.82}}}, "list_of_orders": [{"order": "the ground state's order (spins opposed in half of the Ti2–Ti4 pairs at 2.79 Å, all of the Ti3–Ti4 pairs at 2.89 Å, half of the Ti2–Ti2 pairs at 3.09 Å and none of the Ti4–Ti4 pairs at 3.43 Å)", "energy_meV_per_magnetic_atom": -9.8}, {"order": "spins opposed in half of the Ti2–Ti4 pairs at 2.79 Å, all of the Ti3–Ti4 pairs at 2.89 Å, half of the Ti2–Ti2 pairs at 3.09 Å and all of the Ti4–Ti4 pairs at 3.43 Å", "energy_meV_per_magnetic_atom": -8.4}, {"order": "spins opposed in all of the Ti2–Ti4 pairs at 2.79 Å, all of the Ti3–Ti4 pairs at 2.89 Å, none of the Ti2–Ti2 pairs at 3.09 Å and none of the Ti4–Ti4 pairs at 3.43 Å (0.2 to 0.5 μB on Ti)", "energy_meV_per_magnetic_atom": 0}]}, "ground_state": {"method": "r²SCAN", "program": "dft", "energy_above_hull_meV_per_atom": 48}, "notes_on_the_results": {"notes": ["By their coarse meshes of k-points, the list's energies can be several meV off.", "Spins are opposed in half of the Ti2–Ti4 pairs at 2.79 Å and in all of the Ti3–Ti4 pairs at 2.92 Å.", "This is the lowest state found from 43 collinear starts. The list's distances and energies, per magnetic atom, are from rougher runs with fewer k-points, on the structure relaxed from parallel spins. With the two compared states relaxed and with the full k-points, this state lies 12.3 meV per magnetic atom below the state that parallel spins led to. Some spins of a parallel start turned over by themselves, so there is no relaxed parallel state to compare with. The list leaves out further states, from +1.3 up. The atoms that count as magnetic here are 3/4 of the Ti.", "In its magnetic order, a distortion strains the crystal by up to 0.3% and shifts atoms by up to 0.02 Å, which is averaged out in the structure that is given."]}}